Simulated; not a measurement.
{"formula": "CaVO(AsO4)", "space_group": "P2_1", "property": "spontaneous polarisation and its reversal", "method": {"name": "r²SCAN, by the Berry phase along a path from a relaxed non-polar structure, at 0 K", "program": "The DFT code, with our own scripts for that structure, the path, the branch and the barrier", "known_error": "In our tests on 22 ferroelectric phases, the polarisation at 0 K was typically 28% from the one measured at finite temperature and usually too high, by half or more in all five with barriers under 5 meV per atom. At worst it was 6.6 times the measured one in SrBi₂Ta₂O₉ and 3.5 times in Sn₂P₂S₆, or 1.9 and 2.3 times other published values, which we took up only after seeing those misses. No measurement tests the barrier or the field."}, "notes": ["The polarisation is the change from the reference, a non-polar structure halfway to the reversed crystal, on the one branch that the Berry phase follows over 5 points of a path from there to the crystal, which are interpolated and not relaxed. It is the charge that this route carries, and one that moves other atoms, or turns whole molecules, can give another size or the opposite sign.", "The reference was relaxed with its symmetry held, and is given with its own axes, origin and order of sites.", "The shifts of the crystal's sites run from the reference to the crystal, and are measured from the mean of the O atoms.", "The reference is the top of the path. Another route could be easier.", "The ideal field comes from the path's steepest slope of the energy against the polarisation, with the whole crystal turning over at once. Real crystals switch at far lower fields, by moving the walls between domains, if they don't break down first.", "The search went on to far references, which take a large shear, or a shift of over 1.2 Å for some atom or 0.56 Å as a root mean square.", "Of six far references that were found, DFT was given only the two that a learned potential, PET-OMat, chose after relaxing each itself. No value here is the potential's.", "References were sought only in the crystal's primitive cell. An antipolar order that needs a larger cell wasn't tried, and could lie far lower, even below the crystal.", "The remaining notes are on the crystal's structure and ground state.", "r²SCAN can choose the wrong magnetic order, or give one to a crystal that really has none."], "caution": "Some of these results are doubtful; see the notes after them.", "structure": {"cell": {"a": 5.813, "b": 8.948, "c": 7.577, "beta": 89.85}, "sites": [["Ca", "2a", 0.2249, 0, 0.1554], ["Ca", "2a", 0.272, 0.8303, 0.6667], ["V", "2a", 0.0145, 0.6578, 0.2576], ["V", "2a", 0.508, 0.1667, 0.7554], ["As", "2a", 0.232, 0.462, 0.5998], ["As", "2a", 0.2691, 0.3595, 0.0946], ["O", "2a", -0.0003, 0.3488, 0.5792], ["O", "2a", 0.0153, 0.4494, 0.1251], ["O", "2a", 0.1647, 0.581, 0.7627], ["O", "2a", 0.2428, 0.2481, 0.9128], ["O", "2a", 0.2456, 0.7518, 0.1173], ["O", "2a", 0.2565, 0.0858, 0.6377], ["O", "2a", 0.2579, 0.5763, 0.4183], ["O", "2a", 0.3392, 0.2424, 0.2589], ["O", "2a", 0.4902, 0.3752, 0.622], ["O", "2a", 0.4936, 0.4801, 0.081]], "relaxed_in": "r²SCAN", "starting_structure": "a calculated one from the Materials Project"}, "values": {"spontaneous_polarisation_μC_per_cm2": 2.3, "switching_barrier_upper_bound_meV_per_atom": 1.6, "polar_well_depth_upper_bound_meV_per_atom": 1.6, "ideal_switching_field_upper_bound_MV_per_cm": 22.3, "its_components_along_the_axes_μC_per_cm2": {"b": -2.3}, "quanta_between_branches_μC_per_cm2": {"b": 36.4}, "shifts_along_the_polarisation_Å": {"Ca1": -0.02, "Ca2": -0.01, "V1": 0.02, "V2": 0.01, "As1": 0.01, "As2": 0.05, "O1": -0.02, "O2": 0.04, "O3": 0.01, "O4": 0.06, "O5": -0.03, "O6": -0.06, "O7": -0.03, "O8": 0.03, "O9": -0.01, "O10": 0.01}, "reference_band_gap_eV": 0.55, "reference_energy_above_the_crystal_meV_per_atom": 1.6, "reference_structure": {"space_group": "P2_12_12_1", "cell": {"a": 5.819, "b": 7.567, "c": 8.963}, "sites": [["Ca", "4a", 0.0241, 0.1658, 0.3342], ["V", "4a", 0.2475, 0.257, 0.9964], ["As", "4a", 0.0178, 0.5934, 0.7988], ["O", "4a", 0.0049, 0.1259, 0.0848], ["O", "4a", 0.0075, 0.9091, 0.5914], ["O", "4a", 0.0858, 0.7557, 0.9183], ["O", "4a", 0.2379, 0.1194, 0.7895], ["O", "4a", 0.2472, 0.5777, 0.6824]]}}, "ground_state": {"method": "r²SCAN", "program": "dft", "energy_above_hull_meV_per_atom": 111, "magnetic_order": "ferromagnetic", "kind_of_order_is_decided_in_this_method": false}, "notes_on_the_results": {"notes": ["Those differ slightly, which adds to the error of any difference between the runs, and can by itself fail a check.", "The path has a gap at every point that was calculated.", "A far one, in space group P2_1/c, lies 89.4 meV per atom above the crystal. It gives no polarisation, since a point on the way to it came out with no gap, or one under 0.15 eV, which in a magnet may be a failing of the calculation.", "A far one, in space group P-1, lies 153 meV per atom above the crystal. It gives no polarisation, since the moments change on the way to it.", "The remaining notes are on the crystal's structure and ground state.", "The magnetic order is undecided, since the lowest states are too close to rank with confidence.", "Without a U, the gap in r²SCAN of a compound with moments on an open d shell can be several times too narrow."]}, "run_times": {"this_property": ["r²SCAN relaxation, 6 runs (32 atoms, spin-polarised): from 39 s (60 k-points, 5 steps) to 3.8 min (48 k-points, 19 steps) on 16 vCPUs, summing to 11 min.", "r²SCAN single point, 2 runs (32 atoms, spin-polarised): 52 s (120 k-points) and 58 s (105 k-points) on 16 vCPUs (Intel Xeon).", "r²SCAN single point with band energies, 7 runs (32 atoms, spin-polarised): from 72 s (120 k-points, bands at 16 k-points) to 3.4 min (120 k-points, bands at 88 k-points) on 16 vCPUs, summing to 13 min.", "r²SCAN single point with Berry-phase polarisation, 24 runs (32 atoms, 60 k-points, spin-polarised): 30 s to 2.0 min each on 16 vCPUs, summing to 28 min.", "The learned potential PET-OMat, screening of polarisation-switching paths (32 atoms, 6 paths): 62 s on 4 vCPUs (AMD EPYC).", "r²SCAN single point with Berry-phase polarisation (32 atoms, 60 k-points, spin-polarised): 2.6 min on 16 vCPUs (Intel Xeon).", "Together these used 15 vCPU-hours."]}}